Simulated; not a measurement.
{"formula": "NaCo2F6", "space_group": "C2/m", "property": "magnetic ground state among collinear orders", "method": {"name": "r²SCAN+U (U = 2.3 eV on Co)", "program": "dft", "known_error": "On oxides and halides with a U in our tests, it told rightly whether a magnet has a net moment or is an antiferromagnet in 158 of 184, missed measured ordered moments by 0.3 μB on average, and gave an order to 10 of 11 that really have none. Its competing phases and elements may have used any of our builds. Put on one zero, their energies agreed within 0.13 meV per atom in nine of ten, but about one magnetic run in fifty ended in another state."}, "notes": ["The moments are spins alone, and a site's is that within a sphere whose radius is about 0.4 of its atom's shortest bond.", "A label such as F2 counts that element's sites, in the structure's order.", "In our tests on five chlorides and bromides, the gap in r²SCAN with a U was up to 1.5 eV too narrow. We have tested no fluoride, whose gap may be several eV too narrow.", "With a U, an order of the d orbitals can distort a crystal far more than it really does."], "caution": "Some of these results are doubtful; see the notes after them.", "structure": {"cell": {"a": 5.238, "b": 9.087, "c": 4.782, "beta": 90.18}, "sites": [["Na", "2a", 0, 0, 0], ["Co", "4h", 0, 0.3314, 0.5], ["F", "4i", 0.3651, 0, 0.2879], ["F", "8j", 0.1794, 0.1823, 0.723]], "relaxed_in": "r²SCAN+U (U = 2.3 eV on Co)", "starting_structure": "a calculated one from the Alexandria database"}, "values": {"magnetic_order": "ferromagnetic", "kind_of_order_is_decided_in_this_method": false, "net_moment_μB_per_formula_unit": 7.0, "magnetisation_T": 0.72, "site_moments_μB": {"Co": 2.92, "F2": 0.12, "F1": 0.14}, "list_of_orders": [{"order": "spins opposed in none of the Co–Co pairs at 3.01 Å and all at 4.78 Å", "energy_meV_per_magnetic_atom": -0.3}, {"order": "parallel spins", "energy_meV_per_magnetic_atom": 0}, {"order": "spins opposed in half of the Co–Co pairs at 3.01 Å and half at 4.78 Å", "energy_meV_per_magnetic_atom": 1.1}, {"order": "spins opposed in half of the Co–Co pairs at 3.01 Å and none at 4.78 Å", "energy_meV_per_magnetic_atom": 1.2}, {"order": "spins opposed in all of the Co–Co pairs at 3.01 Å and none at 4.78 Å", "energy_meV_per_magnetic_atom": 3.3}]}, "ground_state": {"method": "r²SCAN+U", "program": "dft", "energy_above_hull_meV_per_atom": 45}, "notes_on_the_results": {"notes": ["By their coarse meshes of k-points, the list's energies can be several meV off.", "The crystal's structure is within 0.1 Å of space group P-31m.", "The crystal's relaxation began in space group P-31m with 9 atoms in the primitive cell, and didn't keep that symmetry.", "Another structure of this formula, one built by analogy with a form of CaCo₂F₆, in space group P312, lies 16 meV per atom below the crystal.", "The magnetic order is undecided, since the lowest states are too close to rank with confidence. One of them has opposed spins and no net moment, and the values are for another.", "No state is clearly lower than this one, of those found from 16 collinear starts. The list's distances and energies, per Co, are from rougher runs with fewer k-points, on the structure relaxed from parallel spins. With the full k-points, and relaxed only where that promised a gain, the best other state lies 0.3 meV per Co lower. That is so slight that parallel spins are shown by convention. The list leaves out further states, from +1.2 up.", "The electrons with a U may settle in several states, and this is the lowest that a search found in this cell. The orbitals with a U have less symmetry than the starting structure, and the atoms were free to follow. A run that starts from free atoms' orbitals, with high parallel spins, ends instead in a metal. That lies 32 meV per atom above the lowest state that a search of the orbitals finds, with both on a starting guess that a learned potential had relaxed and DFT hadn't."]}}